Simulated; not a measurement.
{"formula": "CaVSi2O7", "space_group": "C2", "property": "piezoelectric response", "method": {"name": "r²SCAN+U (U = 1 eV on V), from the Berry phases and stresses of strained cells, the Born charges and the vibrations at Γ, at 0 K, with those charges from Berry phases, and with the electronic permittivity in HSE06, in its magnetic order", "program": "dft", "known_error": "In our tests of r²SCAN on three crystals like wurtzite, d₃₃ was 2 to 20% from the measured one, and a soft crystal's coefficients, or those whose electrons' and atoms' parts largely cancel, can be much further off; none of those tests was on a magnet."}, "notes": ["Perturbation theory here doesn't take r²SCAN with spin, so the electronic permittivity, on which k² and g rest in part, is HSE06's. In our tests HSE06's electronic permittivity was 5% below the measured one in MnO, and 7 to 25% below PBEsol+U's in four oxides.", "The coefficients are the independent ones of one domain, in Voigt's notation, with x along a and y in the plane of a and b. e is for a held strain, and d for a free crystal. Both change sign in the inverted crystal.", "The remaining notes are on the crystal's structure and ground state.", "r²SCAN+U can choose the wrong magnetic order, or give one to a crystal that really has none.", "A U can give moments to a compound with one d electron that really has none, as it does the metal SrVO₃, and VO₂, whose ions really pair."], "structure": {"cell": {"a": 6.645, "b": 8.261, "c": 4.558, "beta": 99.53}, "sites": [["Ca", "2a", 0, 0, 0], ["V", "2a", 0, 0.6038, 0], ["Si", "4c", 0.2161, 0.2763, 0.4245], ["O", "2b", 0, 0.1993, 0.5], ["O", "4c", 0.1256, 0.7858, 0.27], ["O", "4c", 0.1749, 0.4428, 0.2384], ["O", "4c", 0.2124, 0.6341, 0.7904]], "relaxed_in": "r²SCAN+U (U = 1 eV on V)", "starting_structure": "a calculated one from the Alexandria database"}, "values": {"largest_longitudinal_e_C_per_m2": 1.09, "largest_longitudinal_d_pC_per_N": 6.5, "largest_shear_d_pC_per_N": 14.0, "size_of_hydrostatic_d_pC_per_N": 2.1, "largest_longitudinal_g_mV_m_per_N": 51.5, "largest_thickness_coupling_k2_percent": 4.1, "largest_shear_thickness_coupling_k2_percent": 10.2, "largest_clamped_film_e31f_C_per_m2": 1.31, "largest_harvesting_figure_GPa": 11.4, "e_C_per_m2": {"e14": 0.77, "e16": 0.34, "e21": -0.15, "e22": -0.26, "e23": -0.47, "e25": 0.19, "e34": -0.95, "e36": 0.09}, "d_pC_per_N": {"d14": 8.4, "d16": 2.7, "d21": 0.6, "d22": -0.8, "d23": -1.9, "d25": 2.4, "d34": -11.7, "d36": 4.0}, "elastic_constants_GPa": {"C11": 318, "C12": 104, "C13": 120, "C22": 207, "C23": 124, "C33": 251, "C44": 86.5, "C55": 103, "C66": 72.0, "C15": -8.1, "C25": 34.8, "C35": 13.8, "C46": 17.1}}, "ground_state": {"method": "r²SCAN+U", "program": "dft", "energy_above_hull_meV_per_atom": 56, "magnetic_order": "ferromagnetic"}, "notes_on_the_results": {"notes": ["The longitudinal e is largest in size along (x, y, z) = (−0.25, 0.61, 0.76), at −1.09 C/m². Of that, 0.00 comes from the electrons with the atoms held, and −1.09 from the atoms' shifts, to which the vibration at 98 cm⁻¹ (80% Ca and 12% O, by kinetic energy) gives −0.56.", "A plate's most nearly longitudinal thickness vibration has a coupling k² of up to 4.1%, with the plate's normal along (x, y, z) = (−0.24, 0.66, 0.71). Along it, the static permittivity with the cell held is 13.0, and the stiffness against stretching is 242 GPa. A shear thickness vibration's k² is up to 10.2%, with the normal along (x, y, z) = (−0.29, 0.00, 0.96). Its motion is along (x, y, z) = (0.00, 1.00, 0.00), with an e of 1.08 C/m² in size and a stiffness at zero field of 75.8 GPa. The static permittivity along that normal is 15.2.", "In a film that its substrate holds in the plane, the transverse coefficient e₃₁,f, which is the charge on its faces for a stretch in the plane, is up to 1.31 C/m² in size, with the film's normal along (x, y, z) = (−0.61, 0.38, 0.69). With that normal, e₃₁,f is +1.31 C/m² for a stretch along (x, y, z) = (−0.28, 0.71, −0.64), against −0.12 for one across that. Of the +1.31, −0.05 comes from the electrons with the atoms held, and +1.36 from the atoms' shifts, to which the vibration at 98 cm⁻¹ (80% Ca and 12% O, by kinetic energy) gives +1.12. The harvesting figure e₃₁,f²/ε is up to 11.4 GPa, with the normal along (x, y, z) = (−0.52, 0.46, 0.72), where e₃₁,f is 1.29 C/m² in size and the film's relative permittivity is 16.5.", "In size, the largest longitudinal d is 6.5 pC/N, along (x, y, z) = (−0.28, 0.59, 0.75). The largest voltage coefficient g of a plate with electrodes on its faces, which is d over the free crystal's permittivity, both along its normal, is 51.5 mV m/N, along (x, y, z) = (−0.17, 0.66, 0.73). The largest shear coefficient of any cut is 14.0 pC/N in size, with the field along (x, y, z) = (−0.35, 0.00, 0.94), and the shear in a plane that contains the field. The hydrostatic coefficient, which is the polarisation that an equal pressure on all sides gives, is 2.1 pC/N in size. For a field along the polar axis, in whichever sense gives the larger result, the least of the three principal strain coefficients is −1.1 pC/N.", "For comparison, the crystal was relaxed again and calculated wholly in PBEsol, with a U of 2.4 eV on V. Its volume there is 0.1% smaller. Its gap on the k-mesh is then 1.39 eV. That gives a largest longitudinal e of 1.23 C/m² and d of 8.7 pC/N. That relaxation, and any run in PBEsol with phonons or Berry phases, count in this record's times, but not in its values."]}, "run_times": {"this_property": ["r²SCAN+U finite-difference Γ-point phonons with their ground state (11 atoms, 128 k-points, spin-polarised): 3.9 min on 16 vCPUs (AMD EPYC).", "r²SCAN+U single point with Berry-phase polarisation, 43 runs (11 atoms, spin-polarised): from 9 s (252 k-points) to 35 s (392 k-points) on 16 vCPUs, summing to 12 min.", "HSE06 single point (11 atoms, 36 k-points, spin-polarised): 68 s on 16 vCPUs (AMD EPYC).", "HSE06 DFPT permittivity and Born charges with their ground state (11 atoms, 36 k-points, further k-points of its own for the field's response, spin-polarised): 1.8 min on 16 vCPUs (AMD EPYC).", "PBEsol+U single point, 5 runs (11 atoms, spin-polarised): from 10 s (48 k-points, light settings) to 45 s (336 k-points) on 4 vCPUs (Intel Xeon), summing to 95 s.", "PBEsol+U search for the lowest filling of the orbitals, 2 runs (11 atoms, 24 k-points, spin-polarised, light settings): 10 to 32 s each on 4 vCPUs (Intel Xeon).", "PBEsol+U relaxation (11 atoms, 75 k-points, spin-polarised, 6 steps): 22 s on 4 vCPUs (Intel Xeon).", "PBEsol+U single point with band energies, 2 runs (11 atoms, 336 k-points, spin-polarised): 9 s (bands at 29 k-points) and 14 s (bands at 146 k-points) on 16 vCPUs (AMD EPYC).", "PBEsol+U DFPT Γ-point phonons, permittivity and Born charges with their ground state (11 atoms, 128 k-points, further k-points of its own for the field's response, spin-polarised): 53 s on 16 vCPUs (AMD EPYC).", "PBEsol+U single point with Berry-phase polarisation, 9 runs (11 atoms, 392 k-points, spin-polarised): 10 to 34 s each on 16 vCPUs, summing to 3.1 min.", "Together these used 6.4 vCPU-hours."]}}